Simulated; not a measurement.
{"formula": "Y2CrO6", "space_group": "I-42m", "property": "dielectric response", "method": {"name": "r²SCAN perturbation theory, at 0 K", "program": "dft", "known_error": "In our tests against measurements, in r²SCAN, electronic permittivities under 5, in transition metals' compounds, were typically 10% off (4 crystals), and static ones under 20 were 4% off (85, mostly measured at room temperature)."}, "notes": ["The indices and the reflectance, at normal incidence, hold well below the gap and above the vibrations, and the polarisability is by Clausius and Mossotti's relation. A single permittivity is a mean over directions, and the single index and the reflectance follow from the mean electronic permittivity. The principal indices are listed lowest first, and the birefringence is their spread.", "Tensors have x along a and y in the plane of a and b, and a Born tensor is that of the atom at its site's listed position, with a row for each direction of the field. An element's sites are numbered in the structure's order.", "The listed frequencies are harmonic, at Γ and transverse, with each degenerate set given once. Stability away from Γ wasn't calculated.", "The static permittivity is for a cell that keeps its shape, so it leaves out any part from a piezoelectric strain.", "The remaining notes are on the crystal's structure and ground state.", "In a chromate or an alkali metal's vanadate, the gap in r²SCAN can be too wide, as four were by 15 to 23% in our tests."], "caution": "The crystal's structure or ground state is in some doubt; see the notes after the results.", "structure": {"cell": {"a": 4.058, "c": 14.784}, "sites": [["Y", "4e", 0, 0, 0.3192], ["Cr", "2a", 0, 0, 0], ["O", "4d", 0, 0.5, 0.25], ["O", "8i", 0.2285, 0.2285, 0.0661]], "relaxed_in": "r²SCAN", "starting_structure": "a calculated one, made by putting other elements into a structure from the Materials Project or the Crystallography Open Database and relaxing it with the learned potential PET-OMat"}, "values": {"static_permittivity": 12.5, "electronic_permittivity": 4.05, "ionic_permittivity": 8.43, "refractive_index": 2.01, "principal_refractive_indices": [1.997, 2.022, 2.022], "birefringence": 0.025, "reflectance_below_the_gap": 0.113, "electronic_polarisability_Å3_per_formula_unit": 14.7, "static_permittivity_tensor": [[13.8, 0, 0], [0, 13.8, 0], [0, 0, 9.87]], "electronic_permittivity_tensor": [[4.09, 0, 0], [0, 4.09, 0], [0, 0, 3.99]], "born_charges_e": [{"site": "Y", "mean": 4.15, "tensor": [[4.2, -0.67, 0], [-0.67, 4.2, 0], [0, 0, 4.04]]}, {"site": "Cr", "mean": 3.49, "tensor": [[3.6, 0, 0], [0, 3.6, 0], [0, 0, 3.29]]}, {"site": "O1", "mean": -2.52, "tensor": [[-2.76, 0, 0], [0, -2.76, 0], [0, 0, -2.04]]}, {"site": "O2", "mean": -1.69, "tensor": [[-1.62, -0.98, -1.26], [-0.98, -1.62, -1.26], [-1.06, -1.06, -1.82]]}], "infrared_active_frequencies_cm-1": [74, 145, 187, 215, 351, 356, 390, 445, 484, 892, 980], "permittivity_that_each_adds": [1.96, 0.28, 0.82, 1.19, 2.38, 0.57, 0.0, 0.6, 0.0, 0.47, 0.17], "other_optical_frequencies_cm-1": [216, 256, 325, 388, 393, 961], "highest_polar_longitudinal_frequency_cm-1": 1049}, "ground_state": {"method": "r²SCAN", "program": "dft", "energy_above_hull_meV_per_atom": 8, "magnetic_order": "none"}, "notes_on_the_results": {"notes": ["Of the 8.43 that the ions add to the mean permittivity, 2.38 comes from the vibration at 351 cm⁻¹ (kinetic energy 78% O and 15% Y), 1.96 from that at 74 cm⁻¹ (56% O, 27% Y and 18% Cr) and 1.19 from that at 215 cm⁻¹ (43% O, 37% Y and 19% Cr). The polar vibrations' mean frequency, weighted by what each adds and taken over inverse squares, is 137 cm⁻¹.", "The lowest optical vibration's kinetic energy is 56% O, 27% Y and 18% Cr, and the highest one's 68% O and 32% Cr.", "The remaining notes are on the crystal's structure and ground state.", "The crystal lies 8 meV per atom above another structure of this formula, one built by analogy with a form of La₂CrO₆, in space group C2/c."]}, "run_times": {"this_property": ["r²SCAN DFPT Γ-point phonons, permittivity and Born charges with their ground state (9 atoms, 147 k-points, further k-points of its own for the field's response): 13 s on 16 vCPUs (AMD EPYC)."]}}